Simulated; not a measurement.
{"formula": "AgRuF5", "space_group": "C2/c", "property": "a calculation that gave no result", "of": {"calculation": "magnetocrystalline anisotropy", "settings": {"functional": "r2SCAN", "self-consistent": false}}, "method": {"name": "magnetocrystalline anisotropy, for the crystal as relaxed in r²SCAN", "program": "dft"}, "notes": ["The remaining notes are on the crystal's structure and ground state.", "r²SCAN can choose the wrong magnetic order, or give one to a crystal that really has none."], "caution": "The crystal's structure or ground state is in some doubt; see the notes after the results.", "structure": {"cell": {"a": 9.015, "b": 6.755, "c": 7.583, "beta": 111.43}, "sites": [["Ag", "4e", 0, 0.4711, 0.25], ["Ru", "4a", 0, 0, 0], ["F", "4e", 0, 0.0874, 0.25], ["F", "8f", 0.0519, 0.2776, 0.9847], ["F", "8f", 0.2158, 0.0645, 0.6117]], "relaxed_in": "r²SCAN", "starting_structure": "a calculated one from the Alexandria database"}, "ground_state": {"method": "r²SCAN", "program": "dft", "energy_above_hull_meV_per_atom": 15, "magnetic_order": "antiferromagnetic"}, "notes_on_the_results": {"notes": ["The anisotropy is not settled, since second variation couldn't be solved, and self-consistent runs alone aren't made for an order of so low a symmetry. The finest k-mesh has 75 points, with a smearing of 0.05 eV.", "The remaining notes are on the crystal's structure and ground state.", "The crystal lies 15 meV per atom above another structure of this formula, one built by analogy with a form of AgGeF₅, in space group C2/c too but with its atoms arranged differently.", "Without a U, the gap in r²SCAN of a compound with moments on an open d shell can be several times too narrow.", "The ground state leaves out spin–orbit coupling, which is strong on Ru, and can change or remove the moments, and with them the order and any gap."]}, "run_times": {"this_calculation": ["r²SCAN single point with force-theorem magnetic anisotropy, stopped by an error (14 atoms, 75 k-points, spin-polarised): 36 s on 16 vCPUs (AMD EPYC).", "r²SCAN single point (14 atoms, 75 k-points, spin-polarised): 19 s on 16 vCPUs (AMD EPYC).", "pymatgen, Ewald sums of magnetic dipoles: 1 s on 4 vCPUs (Intel Xeon).", "Together these used 15 vCPU-minutes."]}}